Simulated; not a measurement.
{"material": "amorphous As₄₅S₅₅", "family": "infrared chalcogenide glasses", "design": {"base": "As", "second": "S", "second_percent": 55, "third": null, "third_percent": 0, "fourth": null, "fourth_percent": 0}, "nominal_atomic_percent": {"As": 45.0, "S": 55.0}, "method": "One cell of this glass, which learned potentials quenched from the melt and DFT then relaxed. One cell's values scatter about the glass's. The melts were cooled under a load, which was chosen to bring six trial glasses near their measured densities. So fast a quench leaves more disorder than a real glass has, and the composition may really crystallise or unmix. VASP then calculated the cells in r²SCAN+rVV10 at one k-point, without spin. A cell counts as relaxed if no force is over 0.15 eV/Å. A learned potential proposes how the ions follow a strain or a field, and directions in which it slides are pinned. That can leave one cell's modulus a fifth too high. The moduli are Voigt's averages, an upper bound. Neighbours are counted within 0.4 Å of the sum of their covalent radii but not across four-membered rings, and their means are over the atoms. The mean bond length averages each kind of bond's median. The formation energy is from the elements' crystals and molecules, whose runs had their own cutoff and k-meshes, with no correction. The electrons' responses are plain r²SCAN's. The spectrum is of independent electrons on a finer mesh, with the empty bands raised by HSE06's shift. Tauc's line is fitted where α is 100,000 to 400,000 per cm. The index is at 1550 nm, from that spectrum alone. The index leaves out the defects' absorption, below the Tauc gap or under 0.25 eV in r²SCAN. A nearly gapless cell's index can be a fifth from the others'.", "check_against_measurements": {"summary": "Against measurements on chalcogenide films and glasses, this method's mean error, and its root-mean-square error in a change, were: density 3% low and 4% (32 cases, and 1 with no value); Young's modulus 14% low and 20% (32 cases); index 7% high and 11% (18 cases); dielectric constant κ 4% high and 24% (8 cases, and 2 with no value); Tauc gap 22% low and 29% (27 cases). Over amorphous materials of all sorts, they were 1% high and 2% for 50 bond lengths, and 1% high and 13% for 53 coordination numbers. Between like materials the Tauc gap did no better than predicting no change. There were too few cases to judge dielectric constant κ. No formation energy or thermal conductivity was compared.", "properties": {"density": {"bar": "met", "least_change_taken_as_resolved": "10%"}, "Young's modulus": {"bar": "missed, with an error in a change of 20%, against a bar of 13% and 44% for predicting no change", "least_change_taken_as_resolved": "22%"}, "refractive index": {"bar": "missed, with an error in a change of 11%, against a bar of 3.5% and 22% for predicting no change", "least_change_taken_as_resolved": "13%"}, "mean bond length": {"bar": "missed, with an error in a change of 2.7% among films, against a bar of 2% and 22% for predicting no change", "least_change_taken_as_resolved": "4%"}, "mean coordination number": {"bar": "missed, with an error in a change of 13% (15% among films), against a bar of 10% and 69% for predicting no change", "least_change_taken_as_resolved": "17%"}}, "failed": {"Tauc gap, between like materials": "an error in a change of 29%, against a bar of 9% and 24% for predicting no change"}}, "atoms_in_the_cell": {"As": 44, "S": 54}, "density_g_per_cm3": 3.17, "youngs_modulus_gpa": 12.611, "mean_coordination": 2.429, "mean_bond_length_angstrom": 2.302, "formation_energy_ev_per_atom": -0.055, "static_dielectric_constant": 8.408, "refractive_index": 2.492, "tauc_gap_ev": 2.031, "bulk_modulus_gpa": 10.878, "shear_modulus_gpa": 4.825, "electronic_dielectric_constant": 6.044, "hse06_gap_between_levels_at_gamma_ev": 1.659, "failures": [], "structure_from_the_learned_potential": {"cubic_cell_side_angstrom": 13.7, "positions_angstrom": {"As": [[5.477, 2.513, 7.058], [3.165, 5.601, 1.225], [5.832, 3.959, 12.457], [9.588, 10.591, 2.641], [8.892, 2.127, 11.994], [2.738, 10.91, 4.935], [0.468, 0.172, 12.909], [7.939, 13.329, 6.939], [8.647, 11.899, 8.896], [12.497, 11.308, 10.204], [7.621, 9.367, 13.557], [3.708, 4.092, 4.349], [10.106, 7.621, 4.03], [11.067, 4.502, 2.265], [8.098, 0.123, 13.39], [4.653, 12.405, 9.445], [1.955, 3.326, 7.474], [13.231, 9.736, 5.476], [1.482, 6.234, 9.918], [13.528, 6.633, 1.189], [7.459, 8.374, 7.357], [8.55, 0.327, 3.204], [13.062, 3.257, 1.492], [2.744, 12.665, 1.8], [0.498, 10.237, 11.677], [4.963, 0.965, 3.719], [12.966, 5.066, 4.353], [3.932, 1.621, 0.049], [3.786, 2.337, 8.992], [12.554, 7.842, 12.953], [0.631, 0.262, 6.007], [7.074, 5.884, 7.548], [12.007, 2.907, 5.55], [5.018, 8.516, 1.415], [4.444, 6.549, 10.751], [11.302, 9.371, 9.268], [9.989, 5.144, 6.608], [9.253, 1.774, 9.052], [0.887, 7.998, 4.272], [4.439, 9.517, 7.875], [12.393, 2.739, 11.204], [10.782, 0.104, 2.109], [0.455, 11.748, 8.375], [9.604, 7.27, 11.611]], "S": [[7.747, 11.975, 2.899], [4.594, 4.794, 6.232], [11.834, 8.496, 3.017], [9.033, 5.453, 8.649], [5.253, 11.586, 7.409], [0.371, 1.739, 7.702], [3.011, 0.226, 8.844], [5.476, 3.09, 3.24], [0.794, 4.068, 3.057], [9.802, 9.445, 10.951], [12.918, 9.988, 13.551], [7.229, 8.452, 1.897], [4.139, 1.163, 5.836], [5.941, 8.746, 5.857], [7.98, 5.226, 5.588], [2.763, 0.881, 3.012], [8.028, 3.969, 12.964], [5.92, 4.815, 10.35], [9.617, 1.146, 6.874], [10.468, 7.491, 0.014], [4.978, 6.53, 0.252], [11.263, 2.927, 9.297], [4.446, 13.151, 0.356], [4.013, 11.277, 3.019], [0.821, 6.192, 5.648], [9.173, 9.614, 4.629], [1.904, 7.448, 0.797], [9.838, 13.478, 10.02], [10.85, 2.6, 12.913], [7.482, 7.49, 12.251], [6.171, 8.785, 9.204], [3.356, 6.597, 8.722], [5.417, 9.856, 13.32], [11.247, 11.992, 3.322], [13.053, 0.582, 10.977], [5.45, 1.755, 12.014], [6.625, 0.656, 8.427], [2.094, 1.666, 12.373], [13.575, 4.748, 13.572], [7.675, 1.43, 1.468], [0.666, 11.136, 4.035], [0.781, 9.719, 7.382], [10.369, 3.208, 3.925], [1.682, 12.093, 12.111], [3.912, 6.095, 3.323], [2.703, 5.281, 11.571], [10.874, 7.2, 6.189], [12.679, 12.716, 6.953], [3.339, 10.593, 9.794], [10.079, 12.853, 0.183], [2.96, 8.671, 4.923], [13.026, 1.252, 4.419], [0.558, 4.469, 8.871], [10.217, 10.701, 7.771]]}}, "structure_relaxed_by_dft": {"cubic_cell_side_angstrom": 13.809, "positions_angstrom": {"As": [[5.526, 2.426, 7.376], [3.182, 5.737, 1.119], [5.76, 3.839, 12.707], [9.902, 10.397, 2.455], [8.828, 2.202, 12.346], [2.988, 10.934, 5.112], [0.469, 0.126, 13.042], [7.945, 13.61, 7.1], [8.597, 12.113, 9.033], [12.547, 11.595, 10.074], [7.792, 9.454, 13.535], [3.566, 4.19, 4.328], [9.415, 7.263, 4.231], [10.655, 4.367, 2.304], [8.194, 0.096, 13.697], [4.729, 12.699, 9.799], [2.051, 3.347, 7.762], [13.594, 9.816, 5.614], [1.578, 6.239, 10.147], [13.708, 7.027, 1.075], [7.41, 8.868, 6.819], [9.027, 13.803, 3.366], [12.997, 3.638, 1.596], [2.829, 12.683, 1.985], [0.412, 10.446, 11.556], [4.969, 1.042, 3.915], [13.134, 5.328, 4.799], [3.983, 1.513, 0.177], [3.846, 2.398, 9.322], [12.739, 8.032, 12.809], [0.818, 0.336, 6.099], [6.471, 5.969, 5.827], [12.413, 3.032, 5.756], [5.297, 8.517, 1.491], [4.609, 6.461, 10.965], [11.317, 9.683, 9.092], [9.238, 4.721, 6.68], [9.347, 1.867, 9.282], [1.12, 7.975, 4.492], [4.428, 9.951, 8.052], [12.422, 2.798, 11.5], [11.135, 13.671, 2.006], [0.496, 11.968, 8.383], [9.71, 7.559, 11.317]], "S": [[8.143, 11.776, 2.946], [4.466, 4.981, 6.265], [10.987, 6.596, 2.728], [7.41, 5.547, 7.837], [5.326, 12.001, 7.72], [0.472, 1.734, 7.861], [3.027, 0.306, 9.163], [5.325, 3.196, 3.285], [0.603, 4.592, 3.06], [10.033, 9.776, 10.934], [12.96, 10.209, 13.419], [7.563, 8.41, 1.751], [4.118, 1.217, 6.035], [6.253, 10.02, 5.526], [7.885, 4.397, 4.901], [2.823, 0.863, 3.11], [7.861, 3.885, 13.519], [6.097, 4.687, 10.635], [9.69, 1.226, 7.109], [10.618, 7.523, 13.401], [5.154, 6.517, 0.339], [11.319, 3.074, 9.583], [4.437, 13.136, 0.422], [4.246, 11.467, 3.232], [1.046, 6.223, 5.984], [10.295, 9.342, 4.454], [2.062, 7.654, 0.636], [9.779, 13.635, 10.245], [10.868, 2.571, 13.183], [7.619, 7.672, 12.124], [6.338, 8.844, 8.78], [3.457, 6.677, 8.962], [5.56, 9.894, 13.519], [11.699, 11.709, 2.938], [13.131, 0.668, 11.156], [5.509, 1.613, 12.257], [6.595, 0.815, 8.645], [2.069, 1.706, 12.692], [13.519, 5.087, 13.728], [7.991, 1.259, 1.837], [0.948, 11.168, 4.159], [0.993, 9.884, 7.496], [10.655, 3.194, 4.257], [1.662, 12.24, 12.084], [3.778, 6.184, 3.303], [2.859, 5.253, 11.775], [10.387, 6.661, 6.206], [12.889, 12.87, 6.87], [3.538, 10.695, 10.001], [10.207, 12.888, 0.098], [3.192, 8.664, 5.072], [13.551, 1.561, 4.505], [0.627, 4.471, 9.156], [10.084, 11.031, 7.687]]}}, "run_times": ["melt and quench on a learned NEP in LAMMPS, and an anneal on PET-MAD-S 1.6, 6 runs (98 to 102 atoms): 1,217 to 1,537 s each on 4 vCPUs (AMD EPYC).", "r²SCAN+rVV10 relaxation in VASP, 6 runs (98 to 102 atoms): 311 to 1,939 s each on 16 vCPUs (AMD EPYC, Intel Xeon).", "r²SCAN response to a field in VASP, 4 runs (98 to 102 atoms): 1,039 to 4,708 s each on 16 vCPUs (AMD EPYC, Intel Xeon).", "r²SCAN+rVV10 force constants in VASP, 4 runs (98 to 102 atoms): 478 to 748 s each on 16 vCPUs (AMD EPYC, Intel Xeon).", "r²SCAN+rVV10 elastic constants in VASP, 5 runs (98 to 102 atoms): 613 to 1,278 s each on 16 vCPUs (Intel Xeon).", "HSE06 levels in VASP, 4 runs (98 to 102 atoms): 133 to 203 s each on 16 vCPUs (AMD EPYC, Intel Xeon).", "r²SCAN optical spectrum in VASP, 4 runs (98 to 102 atoms): 396 to 467 s each on 16 vCPUs (Intel Xeon).", "r²SCAN+rVV10 elastic constants in VASP, with no result: 1,058 s on 16 vCPUs (AMD EPYC)."]}